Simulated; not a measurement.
{"formula": "Pt2Te3", "space_group": "R-3m", "property": "dilute substitutional solute", "of": {"solute": "Mn"}, "method": {"name": "r²SCAN+rVV10 supercell, relaxed in a fixed cell and corrected for its strain", "program": "dft", "known_error": "In pure non-magnetic metals, plain r²SCAN missed 22 measured heats of solution by 0.13 eV on average and up to 0.5, 32 changes of volume by 0.6 Å³ and up to 3.8, with transition metals' the worst, and 18 bindings with a vacancy by 0.07 eV and up to 0.2, and all three heats at saturation were 0.3 to 0.7 eV too high; no compound was checked."}, "notes": ["One atom of Mn took the place of one of Pt or Te in a supercell of 70 atoms that repeats every 10.6 Å, and the atoms were relaxed in the fixed cell. Each of five unlike sites was calculated.", "An element's sites are numbered in the order in which the structure lists them.", "The values leave out spin–orbit coupling."], "structure": {"cell": {"a": 4.012, "c": 51.653}, "sites": [["Pt", "6c", 0, 0, 0.0514], ["Pt", "6c", 0, 0, 0.1526], ["Te", "6c", 0, 0, 0.2551], ["Te", "6c", 0, 0, 0.3584], ["Te", "6c", 0, 0, 0.4625]], "relaxed_in": "r²SCAN+rVV10", "starting_structure": "a measured one from the Crystallography Open Database"}, "values": {"replaces": "Pt", "site": ["Pt", "6c", 0, 0, 0.1526], "heat_of_solution_from_its_element_eV": -0.07, "chemical_potential_of_the_replaced_atom_for_that_heat_from_its_element_eV": -0.31, "heat_of_solution_at_saturation_eV": 1.12, "change_of_volume_Å3_per_solute_atom": -0.1, "solute_moment_μB": 3.6}, "ground_state": {"method": "r²SCAN+rVV10", "program": "dft", "energy_above_hull_meV_per_atom": 0, "magnetic_order": "none"}, "notes_on_the_results": {"notes": ["Its heat of solution on Pt2 is −0.07 eV, counted from antiferromagnetic δ-Mn (space group Im-3m, lower in r²SCAN+rVV10 than its usual form), so dissolving it gives off heat. That is for the growth of the host that favours the solute most, with a chemical potential, counted from the element at 0 K, of −0.31 eV for Pt, in equilibrium with solid PtTe₂ from the Materials Project. The heat would be 0.08 eV on Pt1, 0.25 eV on Te2, 0.31 eV on Te1 and 0.67 eV on Te3, in the growth that favours each. So those differences needn't be site preferences. The Mn prefers the site of Pt2 to that of Te2 by 0.36 eV where the host is grown poorest in Pt, and the site of Pt2 to that of Te2 by 0.27 eV where it is poorest in Te. At saturation the heat on Pt2 is 1.12 eV, with chemical potentials, counted from the elements at 0 K, of −1.20 eV for Mn and −0.31 eV for Pt, in equilibrium with solid PtTe₂ from the Materials Project and solid MnPt from the Materials Project. The higher the heat at saturation, the less dissolves.", "With the Mn on Pt2, relaxing moves the nearest atoms: 3 Te by 0.03 Å inwards; 3 Pt by 0.01 Å outwards. The Mn ends 0.23 Å off the site, and as nearest neighbours has 3 Pt at 2.63 Å and 3 Te at 2.70 Å. By the cell's stress and the host's bulk modulus, each atom of Mn would hardly change the crystal's volume, by −0.1 Å³. The Mn has a moment of 3.59 μB. A real solute's may fluctuate or be screened, which this calculation can't show, and its size and heat depend on it. The cell has a net moment of 3.20 μB, along the solute's.", "On Pt1 the Mn would change the volume by −0.2 Å³, has a moment of 3.69 μB, and has 6 Te at 2.72 Å. On Te2 it would change the volume by −4.9 Å³, has a moment of 4.23 μB, and has 3 Pt at 2.64 Å. On Te1 it would change the volume by −4.2 Å³, has a moment of 4.26 μB, and has 3 Pt at 2.65 Å. On Te3 it would change the volume by −3.0 Å³, has a moment of 4.26 μB, and has 3 Pt at 2.56 Å.", "No site between the atoms was calculated. Each cell was relaxed again after the Mn had been pushed 0.3 Å off its place, so that no symmetry could hold it. That gained no more than 0.02 eV. A lower form may still have been missed. Zero-point motion and the entropy of vibrations are left out."]}, "run_times": {"this_property": ["Choice of a supercell: 2 s on 16 vCPUs (Intel Xeon).", "r²SCAN+rVV10 single point (10 atoms, 756 k-points): 34 s on 16 vCPUs (AMD EPYC).", "r²SCAN+rVV10 single point, 12 runs: from 35 s (10 atoms, 756 k-points) to 18 min (70 atoms, 108 k-points, spin-polarised) on 16 vCPUs (AMD EPYC), summing to 95 min.", "r²SCAN+rVV10 relaxation in a fixed cell, 20 runs (70 atoms, 12 k-points): from 88 s (4 steps) to 8.2 min (spin-polarised, 11 steps) on 16 vCPUs, summing to 78 min.", "Together these used 46 vCPU-hours.", "Its runs, timed or not, include those on the perfect crystal, but not any shared ones behind its elements' energies and its competing phases."]}}